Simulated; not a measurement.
{"formula": "CoC34O4", "space_group": "R-3m", "property": "band gap", "method": {"name": "HSE06, without phonons or spin–orbit coupling, but for the values that name the coupling", "program": "dft", "known_error": ""}, "notes": ["If this gap lies between the filled and the empty d levels of Co, HSE06 may overstate it, since in pyrite it sets such levels over 1 eV farther apart than GW does (Zhang and Jiang, 2021, Front. Chem. 9, 747972).", "Coordinates of k are in the reciprocal axes of the conventional cell."], "values": {"band_gap_eV": 1.74, "gap_type": "indirect, but nearly direct", "valence_top_at": "zone-boundary point k = (0, 0, 1.5)", "conduction_bottom_at": "zone-boundary point k = (0, 0.5, 1)", "least_direct_gap_eV": 1.77, "least_direct_gap_at": "zone-boundary point k = (0, 0, 1.5)", "band_gap_with_spin_orbit_eV": 1.74}, "structure": {"cell": {"a": 12.035, "c": 21.381}, "sites": [["Co", "6c", 0, 0, 0.0628], ["C", "6c", 0, 0, 0.1445], ["C", "18h", 0.0852, 0.9148, 0.9428], ["C", "18h", 0.1431, 0.8569, 0.588], ["C", "18h", 0.1672, 0.8328, 0.5273], ["C", "36i", 0.0015, 0.1184, 0.3486], ["C", "36i", 0.0137, 0.2216, 0.6122], ["C", "36i", 0.0138, 0.4095, 0.155], ["C", "36i", 0.0389, 0.4593, 0.0919], ["O", "6c", 0, 0, 0.1979], ["O", "18h", 0.14, 0.86, 0.9416]], "relaxed_in": "r²SCAN+rVV10", "starting_structure": "a measured one from the Crystallography Open Database"}, "ground_state": {"method": "r²SCAN+rVV10", "program": "dft", "energy_above_hull_meV_per_atom": 407, "band_gap_eV": 1.27, "magnetic_order": "none"}, "notes_on_the_results": {"notes": ["Spin–orbit coupling doesn't change the gap in r²SCAN on this structure, and so is taken not to change HSE06's."]}, "run_times": {"this_property": ["HSE06 single point with band energies (78 atoms, 3×3×3 k-mesh, bands at 3 k-points): 1.9 min on 32 vCPUs (Intel Xeon).", "r²SCAN single point, 2 runs (78 atoms): 12 s (3×3×3 k-mesh) and 21 s (50 k-points) on 16 vCPUs (Intel Xeon).", "r²SCAN single point with band energies, 2 runs (78 atoms, 3×3×3 k-mesh): 21 s (bands at 9 k-points) and 23 s (bands at 14 k-points) on 16 vCPUs (Intel Xeon).", "r²SCAN+SOC single point with band energies (78 atoms, 3×3×3 k-mesh, with a search for the band edges over many further k-points): 46 s on 16 vCPUs (Intel Xeon).", "Together these used 94 vCPU-minutes.", "Of these, the runs added for a study of the band edges with spin–orbit coupling (methods run: r²SCAN, r²SCAN+SOC) used 33 vCPU-minutes.", "A calculation may also rest on runs that weren't added for it."]}}